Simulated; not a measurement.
{"formula": "La3Ni4Al4", "space_group": "I-43m", "property": "electric field gradients and quadrupole couplings", "method": {"name": "r²SCAN", "program": "our DFT code", "known_error": "In our tests on 74 crystals, none a known magnet or with a U, 83 quadrupole couplings lay typically 10% from the measured ones, but small ones can be far off, and in four salts with nearly degenerate d orbitals Fe's Mössbauer splittings were mostly 1.6 to 3 times too large."}, "notes": ["The gradients are for atoms at rest. Vzz is the tensor's principal value of largest size. A coupling is the size of eQVzz/h, for the isotope's tabulated quadrupole moment Q (Stone, IAEA, INDC(NDS)-0833, 2021).", "The gradient at Ni is less sure than the known error says. In our repeats of gradients over 0.3 × 10²¹ V/m² that passed our other checks, our DFT code's and VASP's sizes differed by over a quarter at 17 of 48 sites of Ni and 12 of 44 of Ir, against 4% of all others.", "The gradients are those of the magnetic state, whose order, uneven filling of the orbitals or slight distortion can give a site a gradient or an asymmetry that the structure's symmetry forbids. Where it makes a site's atoms differ, the largest is given. An NQR line leaves out the hyperfine field of that order, which would split it."], "caution": "Some of these results are doubtful; see the notes after them.", "structure": {"cell": {"a": 7.507}, "sites": [["La", "6b", 0, 0.5, 0.5], ["Ni", "8c", 0.1205, 0.1205, 0.1205], ["Al", "8c", 0.3036, 0.3036, 0.3036]], "relaxed_in": "r²SCAN", "starting_structure": "a calculated one from the Alexandria database"}, "values": {"sites": {"La": {"Vzz_1e21_V_per_m2": -21.6, "asymmetry": 0.0, "isotope": "139La", "quadrupole_coupling_size_MHz": 108, "highest_NQR_line_MHz": 23.1}, "Ni": {"Vzz_1e21_V_per_m2": -0.56, "asymmetry": 0.0, "isotope": "61Ni", "quadrupole_coupling_size_MHz": 2.19, "highest_NQR_line_MHz": 1.1}, "Al": {"Vzz_1e21_V_per_m2": -3.26, "asymmetry": 0.0, "Vzz_axis": "along ⟨111⟩ (towards a neighbouring Ni)", "isotope": "27Al", "quadrupole_coupling_size_MHz": 11.6, "highest_NQR_line_MHz": 3.47}}}, "ground_state": {"method": "r²SCAN", "program": "our DFT code", "energy_above_hull_meV_per_atom": 72, "magnetic_order": "ferromagnetic"}, "notes_on_the_results": {"notes": ["Among the atoms of Al, Vzz lies along 4 different directions.", "By Löwdin's projections, Al's p orbital along the axis of Vzz holds 0.90 electrons, and the two across it 0.73 each on average. These counts move charge from anions to cations, so they compare only between sites with like neighbours, and to about 0.03 electron. In our tests an imbalance of under 0.2 electron followed the gradient poorly.", "At La and Ni, a coarser mesh of k-points may change the gradient by up to a quarter, or by 0.04 × 10²¹ V/m² where it is small.", "The remaining notes are on the crystal's structure and ground state.", "DFT often gives a metal weak moments that the real one lacks, so this one's may not be real."]}, "run_times": {"this_property": ["Our DFT code, r²SCAN single point with electric field gradients (11 atoms, 10×10×10 k-mesh, spin-polarised): 39 s on 16 vCPUs (Intel Xeon).", "Our DFT code, r²SCAN single point with electric field gradients (11 atoms, 8×8×8 k-mesh, spin-polarised): 97 s on 4 vCPUs (Intel Xeon).", "Our DFT code, r²SCAN single point (11 atoms, 8×8×8 k-mesh, spin-polarised): 1.8 min on 4 vCPUs (Intel Xeon).", "Together these used 24 vCPU-minutes."]}}